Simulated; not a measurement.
{"formula": "Na2MgMn2O6", "space_group": "C2/m", "property": "electric field gradients and quadrupole couplings", "method": {"name": "r²SCAN+U (U = 1.7 eV on Mn)", "program": "dft", "known_error": "In our tests on 74 crystals, none a known magnet or with a U, 83 quadrupole couplings lay typically 10% from the measured ones, but small ones can be far off, and in four salts with nearly degenerate d orbitals Fe's Mössbauer splittings were mostly 1.6 to 3 times too large."}, "notes": ["The gradients are for atoms at rest. Vzz is the tensor's principal value of largest size. A coupling is the size of eQVzz/h, for the isotope's tabulated quadrupole moment Q (Stone, IAEA, INDC(NDS)-0833, 2021). A site's number counts its element's sites in the structure's order.", "The gradients are those of the magnetic state, whose order, uneven filling of the orbitals or slight distortion can give a site a gradient or an asymmetry that the structure's symmetry forbids. Where it makes a site's atoms differ, the largest is given. An NQR line leaves out the hyperfine field of that order, which would split it.", "The remaining notes are on the crystal's structure and ground state.", "In our tests on oxides, the gap in r²SCAN with a U missed measured ones by 0.5 eV on average, and was about as often too wide as too narrow.", "r²SCAN+U can choose the wrong magnetic order, or give one to a crystal that really has none."], "caution": "The crystal's structure or ground state is in some doubt; see the notes after the results.", "values": {"sites": {"Na": {"Vzz_1e21_V_per_m2": -1.41, "asymmetry": 0.05, "Vzz_axis": "at 40° to its shortest bond (to O)", "isotope": "23Na", "quadrupole_coupling_size_MHz": 3.55, "highest_NQR_line_MHz": 1.78}, "Mg": {"Vzz_1e21_V_per_m2": 1.12, "asymmetry": 0.64, "isotope": "25Mg", "quadrupole_coupling_size_MHz": 5.37, "highest_NQR_line_MHz": 1.51}, "Mn": {"Vzz_1e21_V_per_m2": 1.34, "asymmetry": 0.51, "isotope": "55Mn", "quadrupole_coupling_size_MHz": 10.7, "highest_NQR_line_MHz": 3.07}, "O1": {"Vzz_1e21_V_per_m2": -6.89, "asymmetry": 0.41, "isotope": "17O", "quadrupole_coupling_size_MHz": 4.27, "highest_NQR_line_MHz": 1.24}, "O2": {"Vzz_1e21_V_per_m2": -6.75, "asymmetry": 0.51, "isotope": "17O", "quadrupole_coupling_size_MHz": 4.18, "highest_NQR_line_MHz": 1.2}}}, "structure": {"cell": {"a": 5.003, "b": 8.765, "c": 5.662, "beta": 106.68}, "sites": [["Na", "4g", 0, 0.1632, 0], ["Mg", "2c", 0, 0, 0.5], ["Mn", "4h", 0, 0.3347, 0.5], ["O", "4i", 0.2886, 0, 0.3124], ["O", "8j", 0.2353, 0.1794, 0.6878]], "relaxed_in": "r²SCAN+U (U = 1.7 eV on Mn)", "starting_structure": "a guess, made by putting other elements into another crystal's structure, and relaxing or resizing it with learned potentials"}, "ground_state": {"method": "r²SCAN+U", "program": "dft", "energy_above_hull_meV_per_atom": 0, "magnetic_order": "ferromagnetic", "kind_of_order_is_decided_in_this_method": false}, "notes_on_the_results": {"notes": ["The remaining notes are on the crystal's structure and ground state.", "The magnetic order is undecided, since the lowest states are too close to rank with confidence.", "The gap depends on the order: in r²SCAN+U and on the same k-points, another state, with opposed spins and no net moment, has a gap that is 0.13 eV wider."]}, "run_times": {"this_property": ["r²SCAN+U single point with electric field gradients (11 atoms, 360 k-points, spin-polarised): 22 s on 16 vCPUs (Intel Xeon)."]}}